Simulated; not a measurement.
{"formula": "Tl3ScSb2S6", "space_group": "C2/m", "property": "orbital make-up of the electronic states", "method": {"name": "r²SCAN+rVV10, with Löwdin's projections of the states", "program": "our DFT code", "known_error": "In our tests on 61 crystals, our DFT code and VASP agreed within 0.05 eV on a centre and 1 point on a share nine times in ten, but another choice of orbitals often changes a share by 10 to 60% of itself, and typically moves a centre by 0.1 eV, or by 0.3 for an early metal's d and 0.7 for a metal's p."}, "notes": ["Our DFT code projects the states on free atoms' orbitals, made orthogonal by Löwdin's method, and our own script averages over energy, so counts and shares are approximate.", "A shell's centre is the mean energy of the middle 80% of its filled states, over all its element's atoms, and its marks are the means around their 10% and 90% points. Its count includes its share of the bonds, so a formally empty shell has one too.", "Energies are from the valence-band top, and states are counted down to −17 eV. A shell may have gaps between its marks, so its centre is a mean and needn't be a level. Weight in a distant band can pull a mark far out, and the centre too.", "The shares of the highest filled and the lowest empty state are means over any states that are degenerate with them. Those within 0.3 eV can differ, since a flatter band nearby can outweigh that state.", "The rest of the states lies in shells that aren't named, such as most elements' outer s, or in no orbital, as between the atoms. Most metals' empty p shells aren't projected on, so their neighbours' counts and shares take in part of that weight.", "The d shell of Sc is wide enough to take in part of the neighbours' states, so its weight in the filled states can be too high.", "These states are calculated without spin–orbit coupling, which would split Sb 5p and Tl 6p.", "The remaining notes are on the crystal's structure and ground state.", "Without spin–orbit coupling, a narrow gap in r²SCAN+rVV10 of a compound of Sb, Te, Hg or Tl can be too wide as well as too narrow.", "With spin–orbit coupling a gap in r²SCAN+rVV10 is usually too narrow, so it needn't be nearer the real one than the gap without."], "values": {"filled_shells": {"Tl 6s": {"electrons_per_atom": 1.9, "centre_eV": -4.67, "lower_mark_eV": -6.4, "upper_mark_eV": -1.2}, "Tl 6p": {"electrons_per_atom": 1.0, "centre_eV": null, "lower_mark_eV": null, "upper_mark_eV": -1.3}, "Sc 3d": {"electrons_per_atom": 1.6, "centre_eV": null, "lower_mark_eV": null, "upper_mark_eV": -0.5}, "Sb 5s": {"electrons_per_atom": 1.9, "centre_eV": -7.96, "lower_mark_eV": -13.1, "upper_mark_eV": -0.5}, "Sb 5p": {"electrons_per_atom": 2.2, "centre_eV": null, "lower_mark_eV": null, "upper_mark_eV": -2.6}, "S 3p": {"electrons_per_atom": 4.7, "centre_eV": -2.79, "lower_mark_eV": -5.6, "upper_mark_eV": -0.9}}, "shares_within_0.3_eV_of_the_valence_band_top_percent": {"S 3p": 65, "Sb 5s": 17, "Tl 6s": 5, "Sc 3d": 5, "Tl 6p": 4, "Sb 5p": 1, "the rest": 2}, "shares_within_0.3_eV_of_the_conduction_band_bottom_percent": {"Tl 6p": 57, "Sb 5p": 16, "S 3p": 9, "Sc 3d": 1, "Tl 6s": 1, "the rest": 16}, "shares_of_the_highest_filled_state_percent": {"S 3p": 76, "Sb 5s": 19, "Tl 6p": 2, "the rest": 3}, "shares_of_the_lowest_empty_state_percent": {"Tl 6p": 60, "Sb 5p": 16, "S 3p": 8, "the rest": 17}}, "structure": {"cell": {"a": 6.817, "b": 11.788, "c": 7.696, "beta": 107.11}, "sites": [["Tl", "2a", 0, 0, 0], ["Tl", "4g", 0, 0.3313, 0], ["Sc", "2d", 0, 0.5, 0.5], ["Sb", "4h", 0, 0.1668, 0.5], ["S", "4i", 0.2481, 0, 0.7005], ["S", "8j", 0.225, 0.3404, 0.6974]], "relaxed_in": "r²SCAN+rVV10", "starting_structure": "a calculated one from the Alexandria database"}, "ground_state": {"method": "r²SCAN+rVV10", "program": "our DFT code", "energy_above_hull_meV_per_atom": 25, "magnetic_order": "none"}, "notes_on_the_results": {"notes": ["Part of Tl 6p lies far down, among the s bands, which pull its lower mark down to −13.1 eV, and can pull its centre too, which comes out at −5.25 eV, so neither is given as a value.", "Part of Sc 3d lies far down, among the s bands, which pull its lower mark down to −9.9 eV, and can pull its centre too, which comes out at −2.83 eV, so neither is given as a value.", "Part of Sb 5p lies far down, among the s bands, which pull its lower mark down to −12.7 eV, and can pull its centre too, which comes out at −4.98 eV, so neither is given as a value."]}, "run_times": {"this_property": ["Our DFT code, r²SCAN+rVV10 single point with density of states (12 atoms, 100 k-points, 800-point k-mesh for the density of states): 39 s on 16 vCPUs (Intel Xeon)."]}}